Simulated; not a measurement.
{"material": "amorphous Ta₈₄La₁₆ oxide", "nominal_atomic_percent": {"La": 4.79, "O": 70.06, "Ta": 25.15}, "how_its_cells_were_made": "The learned potential PET-MAD-S 1.6 cooled 6 melts of about 100 atoms (starting temperature 4100 to 4500 K) at 90 to 98 K/ps, with its pressure corrected to DFT's, to 45% of their starting temperature, and then to 300 K in a few ps. VASP, in r²SCAN+rVV10 without spin, then relaxed each glass's atoms and volume at 0 K. Springs kept the hot anions from pairing. So fast a quench leaves more disorder than a real glass has, and the composition may really crystallise or unmix.", "cell": "Number 6 of 6. One cell's values scatter about the glass's.", "atoms_in_the_cell": {"La": 5, "O": 70, "Ta": 25}, "structure": {"method": "A learned potential's quench, last relaxed in r²SCAN+rVV10 by our DFT code.", "cubic_cell_side_angstrom": 11.297, "positions_angstrom": {"La": [[9.66, 8.99, 2.72], [0.95, 0.67, 2.01], [9.81, 1.78, 9.67], [0.95, 4.71, 2.18], [6.62, 9.02, 5.26]], "O": [[7.97, 7.2, 6.19], [9.5, 6.05, 9.64], [5.53, 7.52, 8.1], [5.16, 4.29, 7.63], [4.46, 7.38, 5.33], [1.52, 6.45, 11.24], [0.37, 5.7, 4.57], [3.18, 11.09, 2.44], [1.39, 4.69, 7.29], [4.98, 9.35, 0.72], [3.51, 6.11, 8.06], [3.03, 1.83, 0.38], [7.61, 4.23, 1.46], [2.28, 2.72, 2.72], [7.17, 3.33, 6.09], [8.91, 4.2, 4.11], [5.68, 0.2, 5.58], [8.51, 1.89, 3.8], [7.34, 9.04, 10.98], [7.31, 8.7, 2.48], [5.88, 10.76, 9.41], [10.81, 11.11, 3.7], [3.05, 3.81, 9.33], [8.77, 9.76, 4.87], [2.59, 8.76, 3.67], [10.8, 3.2, 5.76], [1.11, 3.93, 10.95], [3.48, 0.17, 8.02], [0.42, 1.35, 11.07], [2.59, 6.16, 3.38], [1.27, 1.72, 8.57], [9.07, 6.91, 3.64], [8.85, 2.85, 7.76], [0.46, 7.47, 2.39], [1.85, 7.53, 6.2], [0.33, 8.33, 9.69], [6.22, 4.16, 9.89], [7.23, 6.5, 0.35], [11.11, 9.82, 0.96], [3.27, 4.53, 0.96], [5.05, 9.83, 3.58], [6.41, 6.09, 4.18], [8.44, 1.87, 0.94], [4.79, 7.39, 2.32], [8.88, 3.92, 10.59], [5.47, 2.48, 0.76], [2.9, 0.19, 5.27], [3.69, 4.95, 5.41], [9.27, 5.14, 6.42], [4.87, 1.76, 3.3], [2.25, 8.84, 0.89], [7.31, 5.42, 8.17], [10.9, 9.58, 7.16], [7.42, 1.98, 9.68], [4.62, 9.53, 6.77], [5.81, 1.76, 7.74], [11.22, 8.79, 4.7], [10.85, 6.69, 7.38], [2.92, 2.57, 6.45], [10.01, 7.3, 0.54], [8.44, 8.25, 8.57], [9.02, 10.95, 9.54], [9.98, 4.86, 1.62], [0.52, 0.43, 6.26], [7.1, 10.2, 7.36], [10.86, 2.61, 2.36], [9.24, 0.85, 6.05], [4.73, 4.39, 2.95], [4.49, 6.19, 10.47], [2.47, 8.81, 8.18]], "Ta": [[9.06, 3.05, 2.38], [8.94, 5.63, 0.2], [8.16, 5.89, 4.77], [1.86, 2.33, 10.34], [4.44, 6.06, 3.78], [3.28, 4.32, 7.03], [8.87, 6.56, 7.95], [4.02, 2.88, 2.01], [10.34, 10.66, 5.45], [1.25, 7.6, 4.15], [7.08, 3.01, 0.02], [6.98, 3.2, 8.12], [5.42, 5.8, 8.85], [3.64, 9.27, 2.06], [2.81, 5.25, 10.66], [8.87, 2.66, 5.59], [5.39, 11.21, 7.65], [4.41, 0.19, 4.21], [11.21, 4.97, 6.18], [7.63, 9.85, 9.26], [6.39, 8.11, 1.05], [3.77, 7.9, 7.05], [2.13, 0.95, 6.97], [0.67, 8.27, 7.82], [0.43, 8.18, 0.33]]}}, "density": {"method": "The volume that VASP's r²SCAN+rVV10 gave after the learned potential's quench.", "known_error": "It was 4% from the measured density (root mean square) in 45 oxide glasses and dense films.", "g_per_cm3": 7.3}, "thermal_conductivity": {"method": "Calculated by the harmonic theory of Allen and Feldman, in r²SCAN+rVV10 without spin, by our plane-wave PAW DFT code. That relaxed the cell's atoms again at its volume, to 0.003 eV/Å, and found its force constants by perturbation theory, at 500 eV and Γ. They were interpolated to 4×4×4 wavevectors, with the long-ranged forces of the Born charges. A mode's diffusivity sums its couplings to the others by the heat flux, and we gave that sum's delta function a Gaussian's standard deviation of 1.1 meV, which is four spacings of the lower half of the modes. The modes have Bose–Einstein statistics, and the structure is frozen at every temperature. Anharmonicity, the long free paths of sound waves, any electrons' heat and a film's interfaces are left out.", "known_error": "It usually reads low, and it failed its check on films. For about 55 bulk oxide glasses at room temperature, it gave a median 0.8 of the measured value, and 0.65 to 1.1 for eight in ten. About a quarter of those were measured as diffusivities, which we multiplied by our own heat capacities. For 19 oxide and nitride films the median was 0.8 too, but that range was 0.5 to 1.6, and it predicted the changes between one laboratory's films no better than assuming none. In–Zn and In–Ga–Zn oxides read 0.45 to 0.75, and no oxide of Hf or Zr could be checked. Other temperatures are nearly unchecked, and the cold values can be much lower still, as Si₃N₄'s was at 100 K.", "at_300_k_w_per_m_k": 0.652, "along_x_y_and_z_at_300_k_w_per_m_k": [0.699, 0.605, 0.654], "by_temperature_w_per_m_k": {"100 K": 0.356, "150 K": 0.469, "200 K": 0.549, "250 K": 0.608, "300 K": 0.652, "400 K": 0.711, "500 K": 0.745, "600 K": 0.766}}, "dielectric_response": {"method": "Perturbation theory in r²SCAN+rVV10 by our DFT code, on a shifted 2×2×2 mesh, with the ions' part from the harmonic modes at Γ. One soft mode can dominate that part in a cell.", "known_error": "These weren't themselves checked against measurements. In 356 oxide cells both constants were a median 2% above those of a method in VASP, whose static constant erred by about 25% against measured oxides. That one was 1.6 to 1.8 times too high for five of nine films with much La or Zr, and only 0.4 to 0.6 of the four highest measured constants, those of Nb₂O₅, SrTa₂O₆, LaLuO₃ and a bismuth borate.", "electronic_dielectric_constant": 4.16, "static_dielectric_constant": 18.8, "mean_born_charges_e": {"La": 4.43, "O": -2.45, "Ta": 5.99}}, "run_times": ["r²SCAN+rVV10 relaxation, perturbation theory with a field and Allen–Feldman sums in our DFT code (100 atoms): 753 s on 16 vCPUs (AMD EPYC)."]}